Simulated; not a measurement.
{"formula": "Ba2Cu2US5", "space_group": "C2/m", "property": "magnetic ordering temperature, exchange couplings and magnons", "method": {"name": "r²SCAN linear response, with a classical Monte Carlo", "program": "The DFT code and UppASD 6.0.2", "known_error": "Our tests had too few crystals with such spins to give its error."}, "notes": ["These values belong to the calculated collinear order, which may well not be the real one, and another order would have others.", "The spins are turned slightly, with all the electrons free to relax, and the energy is mapped on E = −Σ J e·e over pairs of unit vectors, so a positive J favours parallel spins.", "The response is on a k-mesh of 120 points, with 112 empty bands and a smearing of 0.05 eV.", "The Curie–Weiss temperature is much rougher than an ordering temperature, and can have the wrong sign where couplings compete.", "With the same couplings, quantum spins S would have mean-field and Curie–Weiss temperatures (S + 1)/S times as large as these classical ones.", "The remaining notes are on the crystal's structure and ground state.", "A partly filled 5f shell has several states in r²SCAN, and a calculation can end in one that is up to 0.1 eV per atom above the lowest, with another gap and another ranking of the magnetic orders.", "The ground state's moments on uranium are the spins alone, without the orbital moments that spin–orbit coupling brings. The real moments on uranium, and their order, may be quite different, or they may vanish.", "r²SCAN puts the filled 5f levels of uranium too high and the empty ones too low, so the real gap may be much wider than r²SCAN's.", "r²SCAN can choose the wrong magnetic order, or give one to a crystal that really has none."], "caution": "Some of these results are doubtful; see the notes after them.", "structure": {"cell": {"a": 13.632, "b": 4.087, "c": 9.367, "beta": 115.99}, "sites": [["Ba", "4i", 0.1765, 0, 0.6991], ["Cu", "4i", 0.4474, 0, 0.7022], ["U", "2a", 0, 0, 0], ["S", "2d", 0, 0.5, 0.5], ["S", "4i", 0.1433, 0, 0.3071], ["S", "4i", 0.3888, 0, 0.0653]], "relaxed_in": "r²SCAN", "starting_structure": "a calculated one from the Materials Project"}, "values": {"curie_temperature_K": null}, "ground_state": {"method": "r²SCAN", "program": "dft", "energy_above_hull_meV_per_atom": 0, "magnetic_order": "ferromagnetic", "kind_of_order_is_decided_in_this_method": false}, "notes_on_the_results": {"notes": ["Because of the f moments of U, none of the figures below is given as a value.", "In this calculation it is an insulator. Its spins are U 2.00 μB, with what they induce around them. Spin–orbit coupling is left out, and the functional describes the f moments of U badly, so what follows may be far from the truth.", "The chief couplings in meV, each with the first atom's number of such neighbours: U–U +7.06 (2 at 4.09 Å), +0.05 (4 at 7.12 Å), +0.03 (2 at 8.17 Å), −0.02 (4 at 10.22 Å).", "All of one atom's couplings add up to: U +14.3 meV. The model fades them out between 7 and 14 Å, and each sum is of the faded ones, though the chief couplings are given whole.", "Cooled in UppASD, the model ends in another collinear order, 0.06 meV per spin below this order. That gain is 0.9% of the cooled state's energy. In that state the U–U pairs at 9.37 Å that are parallel in this order have a mean cosine of −1.00, and the U–U pairs at 10.22 Å that are parallel in this order have a mean cosine of −1.00.", "In a classical Monte Carlo (UppASD) the cooled state orders at 10 K, against 56 K in mean field. That state isn't the collinear order that was calculated. Its couplings of over a twentieth of the strongest join the spins only into chains. The Monte Carlo's figure then rests on what little holds the order together, and on the shape of the sample that was simulated, so it isn't given as a value. Whether and where the real crystal orders would also depend on quantum fluctuations and on the anisotropy, which is left out. The Curie–Weiss temperature is +55 K.", "In our tests this response put near neighbours' couplings up to about 4 meV too far in favour of the order that it started from. With couplings as weak as these, that can decide whether the order is stable, and raise its temperature and its magnons' energies and speeds.", "The remaining notes are on the crystal's structure and ground state.", "The magnetic order is undecided, since the lowest states are too close to rank with confidence.", "The magnetic order is in doubt, since the runs that ranked the orders may have filled the orbitals differently."]}, "run_times": {"this_property": ["r²SCAN single point (10 atoms, 81 k-points, spin-polarised, light settings): 2.3 min on 4 vCPUs (AMD EPYC).", "r²SCAN single point with exchange couplings (10 atoms, 120 k-points, spin-polarised): 3.4 min on 16 vCPUs (AMD EPYC).", "UppASD, classical Heisenberg Monte Carlo temperature scan with the model's ground state (1 spin and 26 couplings per cell, supercells of some thousands of spins): 22 s on 16 vCPUs (Intel Xeon).", "Together these used 69 vCPU-minutes."]}}